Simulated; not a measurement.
{"formula": "ZrO2", "space_group": "Pca2_1", "property": "point defect", "of": {"defect": "Ni on Zr's site"}, "method": {"name": "DD-RSH-CAM supercell at one k-point, with the atoms relaxed from where r²SCAN left them after a search in PBEsol, and corrected for its size, with r²SCAN's changes of energy in a larger supercell of 192 atoms", "program": "VASP 6.6.1, with our DFT code for the band gap and the permittivities, and pydefect 0.10.1 for the correction", "known_error": "Only four levels of V to Ni in semiconductors were checked, which were 0.5 eV from measured ones on average and up to 1.2; those tests had no larger supercell and no relaxation in the hybrid. This method failed a later check on 3d metals on a host atom's site, though it would have passed without the cases in Ge. It missed 4 of 13 measured levels, and we allowed at most a fifth. With each missed one put at a band edge, it was off by 27% of the gap on average, and a guess of mid-gap by 28%. That leaves out 32 more, which it hadn't settled or hadn't been run for. Of the 8 in hosts other than Ge it missed 1, and was off by 19%, against that guess's 23%."}, "notes": ["Charges from +2 to −4 were calculated, in a supercell of 96 atoms whose images lie 10.6 Å apart. There, at one mean-value k-point, away from Γ, VASP relaxed 81 defect structures with PBEsol, and then, with r²SCAN, the best at each charge that the defect held. A relaxation stops, often at its first step in the second functional, once it is predicted to gain under 4 meV more in the first or 8 meV in the second, and that gain is counted. One that runs out of steps may have up to 50 meV left. The size correction (after Kumagai and Oba) uses a static permittivity of 22 to 28 by axis.", "Only the nearest neighbours are listed, so longer bonds may be left out.", "The remaining notes are on the crystal's structure and ground state.", "The gap in r²SCAN is typically 20 to 30% too narrow, by our tests."], "caution": "Some of these results are doubtful; see the notes after them.", "values": {"host_band_gap_eV": 6.44, "stable_charges": null, "transition_levels": [{"charges": "+2/+1", "above_valence_band_eV": null, "below_conduction_band_eV": null}, {"charges": "+1/-1", "above_valence_band_eV": null, "below_conduction_band_eV": null}, {"charges": "-1/-2", "above_valence_band_eV": null, "below_conduction_band_eV": null}]}, "structure": {"cell": {"a": 5.287, "b": 5.073, "c": 5.098}, "sites": [["Zr", "4a", 0.0306, 0.2336, 0], ["O", "4a", 0.1342, 0.4323, 0.3582], ["O", "4a", 0.2294, 0.9637, 0.7512]], "relaxed_in": "r²SCAN", "starting_structure": "a calculated one from the Materials Project"}, "ground_state": {"method": "r²SCAN", "program": "our DFT code", "energy_above_hull_meV_per_atom": 17, "magnetic_order": "none"}, "notes_on_the_results": {"notes": ["VASP then relaxed the perfect cell and seven of the defect's structures in DD-RSH-CAM, on the same lattice. The perfect cell's atoms moved by up to 0.06 Å, which gained 0.17 eV, and the defect's structures were given the same moves beforehand. The valence-band top is the perfect cell's highest level, moved by r²SCAN's step from its k-point to the true top. The gap of 6.44 eV is DD-RSH-CAM's by our DFT code on r²SCAN's structure, plus the 0.04 eV by which relaxing widened it at the cell's k-point. DD-RSH-CAM's share of exact exchange falls from 100% at short range to 20% at long range, which is the inverse of the crystal's electronic permittivity, and is half way between at 0.3 Å. Where a band edge is made of d levels whose shell isn't full, DD-RSH-CAM's gap can be far too wide: by 1 to 3 eV in the monoxides from MnO to NiO (Liu et al., 2020, J. Phys.: Condens. Matter 32, 015502). In our tests it is 0.7 eV too wide in TiO₂, whose shell is empty, and in LiCoO₂, whose cobalt has no moment, it is 6.5 eV where HSE06 gives 4.2.", "With r²SCAN, VASP also relaxed the states that are stable or nearly so in a larger supercell, of 192 atoms whose images lie 14.4 Å apart, and corrected them likewise. That changed their energies by +0.05 eV at +2, +0.03 eV at +1, +0.01 eV at 0, +0.02 eV at −1, +0.02 eV at −2, +0.04 eV at −3 and +0.10 eV at −4. DD-RSH-CAM wasn't run in that cell, and its energies at those charges are given the same changes.", "As the Fermi level rises through the gap, the defect's charge seems to go from +2 to +1, then −1, then −2. (+2/+1) isn't settled, and came out 0.72 eV above the valence-band top and 5.72 eV below the conduction-band bottom. (+1/−1) isn't settled: at a charge of 0, a further hole may well be held like the one before it, but this method can't show by how much. Whatever that state's energy, the charges +1 and −1 cross 1.22 eV above the valence-band top and 5.23 eV below the conduction-band bottom, so the acceptor level is at least that deep. The charge of +1 may not be stable at all, since the state at a charge of 0 may lie lower. (−1/−2) isn't settled, and came out 1.97 eV above the valence-band top and 4.47 eV below the conduction-band bottom.", "Counting from the valence-band top, the study from r²SCAN's energies, in HSE06's gap of 5.5 eV, has (+2/+1) at 1.07 eV; (+1/0) at 1.07 eV; (0/−1) at 1.44 eV; (−1/−2) at 1.85 eV; (−2/−4) at 4.87 eV. That puts (+2/+1) 4.43 eV, (+1/0) 4.43 eV, (0/−1) 4.05 eV, (−1/−2) 3.64 eV and (−2/−4) 0.63 eV below HSE06's conduction-band bottom.", "At a charge of −2, with two unpaired electrons and 93% of the atoms' spin on one Ni, it has 5 O at 2.02 to 2.19 Å, where Zr had 7 O at 2.04 to 2.32 Å (of which 2 O are now 2.47 to 2.80 Å away), and lies 0.3 Å off the site. At a charge of −1, with one unpaired electron and 91% of the atoms' spin on one Ni and one O, it has 6 O at 2.05 to 2.27 Å, where Zr had 7 O at 2.04 to 2.32 Å (of which 1 O is now 2.82 Å away), and lies 0.3 Å off the site. At a charge of +1, with one unpaired electron and 56% of the atoms' spin on one Ni and one O, it has 6 O at 2.00 to 2.29 Å, where Zr had 7 O at 2.04 to 2.32 Å (of which 1 O is now 2.87 Å away), and lies 0.3 Å off the site. At a charge of +2, it has 6 O at 1.78 to 1.95 Å, where Zr had 7 O at 2.04 to 2.32 Å (of which 1 O is now 3.05 Å away), and lies 0.6 Å off the site, and one O atom has moved 1.0 Å towards the defect's site, and two O have formed a bond of 1.43 Å.", "The defect's own relaxation in DD-RSH-CAM gained 0.15 eV at +2, 0.87 eV at +1, 0.10 eV at 0, 1.04 eV at −1, 0.08 eV at −2, 0.22 eV at −3 and 0.22 eV at −4.", "The following capture's numbers are only for information, and aren't settled, since its level isn't. At a charge of −1 the defect can capture an electron from the conduction-band bottom, which frees 4.47 eV. The atoms then move, by 3.0 amu^½ Å in mass-weighted distance, and give 1.57 eV to phonons, so the emission peaks at 2.90 eV. Of that relaxation, 0.36 eV is the correction for the cell's size, mostly for the ions' polarisation beyond it. The motion and its forces are only those within the cell. By the forces that set off that motion, the phonons' mean energy is 51 meV, and so the Huang–Rhys factor is 31. That makes the band 0.66 eV wide at half its height in the cold, and 0.77 eV at 300 K. The two states' parabolas cross 1.3 eV up, which is the classical barrier to capture without light. Any error in DD-RSH-CAM's gap passes into these energies.", "Where Ni has a partly filled d or f shell, its levels are less sure, since its starting structures and spins come from semilocal functionals, and a hybrid too can misplace such a shell. At a charge of +1 the host's own atoms have taken moments in the hybrid, which the runs without spin lack. That can make it far too stable, so these levels and energies can't be trusted.", "These further numbers aren't settled. By DD-RSH-CAM's own states, at +2, +1, 0, −1, −2, −3 and −4, (0/−1) lies 0.74 eV inside the valence band.", "The functionals r²SCAN and HSE06 agree that this defect can turn positive (a donor level) or negative (an acceptor level), but not on its charges: in r²SCAN it is stable at a charge of +2, +1, 0, −1, −2 and −4; in HSE06 at +2, −1, −2, −3 and −4. A level counts here however deep it is, and needn't dope the crystal. Further charges may be stable in r²SCAN. The defect has no settled list of charges in DD-RSH-CAM. The one level that can be compared is (−1/−2): r²SCAN and HSE06 put it 34% and 23% of the way up their gaps, and differ by 11% of the gap. Levels that aren't settled in DD-RSH-CAM are left out of this comparison, and the functionals may differ more on those. These results aren't independent: each hybrid starts from r²SCAN's structures and spins and tries no other charge, and r²SCAN takes HSE06's band edges.", "Across a series of dopants on Zr's site in this crystal, r²SCAN, HSE06 and DD-RSH-CAM agree on the trend of the levels that all three give as values. Among 12 dopants, 24 pairs of those levels have the same charges and lie at least 5% of the gap apart in some functional, and all three put 24 of these pairs in the same order. That leaves out any level that one of them doesn't settle, on which they may agree less. On whether a dopant can turn positive, negative, both or neither anywhere in the gap, they agree for 9 of the 10 whose stable charges all three give.", "The remaining notes are on the crystal's structure and ground state.", "The crystal lies 17 meV per atom above another structure of this formula, a measured one (COD 2300296) in space group P2_1/c."]}, "run_times": {"this_property": ["Our DFT code, r²SCAN DFPT permittivity and Born charges with their ground state (12 atoms, 72 k-points, further k-points of its own for the field's response): 13 s on 16 vCPUs (Intel Xeon).", "Our DFT code, RPA@r²SCAN dielectric matrix at one q-point with its ground state (12 atoms, 4 k-points, 1,227 empty bands, 150 eV screening cutoff): 19 s on 16 vCPUs (AMD EPYC).", "Our DFT code, DD-RSH-CAM single point (12 atoms, 36 k-points): 30 s on 16 vCPUs (Intel Xeon).", "Our DFT code, DD-RSH-CAM's screened stand-in single point with band energies (12 atoms, 36 k-points, bands at 8 k-points): 47 s on 16 vCPUs (Intel Xeon).", "Our DFT code, r²SCAN single point (12 atoms, 72 k-points): 4 s on 4 vCPUs (AMD EPYC).", "Our DFT code, HSE06 single point with band energies (12 atoms, 36 k-points, bands at 8 k-points): 55 s on 16 vCPUs (Intel Xeon).", "Our DFT code, r²SCAN single point with band energies (12 atoms, 128 k-points, bands at 4 k-points): 6 s on 4 vCPUs (AMD EPYC).", "Our DFT code, r²SCAN DFPT Γ-point phonons, permittivity and Born charges with their ground state (12 atoms, 72 k-points, further k-points of its own for the field's response): 13 s on 16 vCPUs (AMD EPYC).", "pydefect, finite-size charge corrections, 81 runs: 2 to 4 s each on 4 vCPUs (AMD EPYC), summing to 3.9 min.", "Its runs, timed or not, include those on the perfect crystal, and the semilocal search for the defect's structures."]}}